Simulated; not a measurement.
{"formula": "BaLa2Co3O9", "space_group": "P-1", "property": "Bader charges", "method": {"name": "r²SCAN+U (U = 2.3 eV on Co), with Bader's analysis of the density", "program": "our DFT code", "known_error": "In our tests on over 100 crystals, our DFT code's and VASP's mean charges of an element differed by 0.01 e in the median, and by about 0.3 e at most, in perchlorates, where our DFT code's match a calculation with all the electrons."}, "notes": ["Sites are numbered by element in the order of the structure's list, and are given only where an element's atoms differ by 0.05 e or more.", "A Bader charge is not an oxidation state: in a salt it's usually smaller, and in an alloy it also counts how the atoms share the space.", "Our own script averages the atoms' charges, and gives any maximum of the density on a bond between two like atoms of a non-metal or metalloid to those atoms.", "The remaining notes are on the crystal's structure and ground state.", "In our tests on oxides, the gap in r²SCAN with a U missed measured ones by 0.5 eV on average, and was about as often too wide as too narrow.", "r²SCAN+U can choose the wrong magnetic order, or give one to a crystal that really has none."], "values": {"mean_charges_e": {"Ba": 1.57, "La": 2.18, "Co": 1.69, "O": -1.22}, "charges_of_unlike_sites_e": {"Co1": 1.62, "Co2": 1.72, "Co3": 1.7, "Co4": 1.69, "O1": -1.24, "O2": -1.2, "O3": -1.18, "O4": -1.22, "O5": -1.22, "O6": -1.2, "O7": -1.24, "O8": -1.26, "O9": -1.22}, "mean_basin_volumes_Å3": {"Ba": 19.9, "La": 17.4, "Co": 7.3, "O": 11.5}}, "structure": {"cell": {"a": 5.485, "b": 5.559, "c": 13.53, "alpha": 89.11, "beta": 89.93, "gamma": 60.63}, "sites": [["Ba", "2i", -0.0024, 0.0059, 0.2485], ["La", "2i", 0.3382, 0.3236, 0.5811], ["La", "2i", 0.3356, 0.3325, 0.0788], ["Co", "1a", 0, 0, 0], ["Co", "1b", 0, 0, 0.5], ["Co", "2i", 0.3355, 0.3285, 0.831], ["Co", "2i", 0.3346, 0.334, 0.3278], ["O", "2i", -0.0113, 0.4926, 0.264], ["O", "2i", 0.1198, 0.2163, 0.9151], ["O", "2i", 0.1145, 0.6958, 0.4251], ["O", "2i", 0.195, 0.6685, 0.9278], ["O", "2i", 0.2257, 0.1203, 0.431], ["O", "2i", 0.3374, 0.8864, 0.0697], ["O", "2i", 0.363, 0.7526, 0.5859], ["O", "2i", 0.492, 0.9996, 0.7501], ["O", "2i", 0.4758, 0.5176, 0.2327]], "relaxed_in": "r²SCAN+U (U = 2.3 eV on Co)", "starting_structure": "a calculated one from the Alexandria database"}, "ground_state": {"method": "r²SCAN+U", "program": "our DFT code", "energy_above_hull_meV_per_atom": 37, "magnetic_order": "ferrimagnetic", "kind_of_order_is_decided_in_this_method": false}, "run_times": {"this_property": ["Our DFT code, r²SCAN+U single point with Bader charges (30 atoms, 140 k-points, spin-polarised): 5.5 min on 16 vCPUs (Intel Xeon)."]}}